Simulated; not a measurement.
{"formula": "Ca2ZrTiAs4", "space_group": "P2/m", "property": "optical response and colour of a metal", "method": {"name": "r²SCAN", "program": "dft", "known_error": "In our tests on 21 metals, its reflectance near 633 nm missed the measured one by 4 percentage points in the median, but by 19 to 28 in copper, TiN and AuAl₂, and in an earlier test by 38 in VN."}, "notes": ["The spectrum is that of independent particles, without local fields or spin–orbit coupling. The free electrons' damping isn't calculated, but taken as 0.1 eV. The transitions between bands are smeared by 0.1 eV, and their lifetimes, which would smooth peaks and dips, are left out.", "A reflectance is a flat surface's at normal incidence, and the colour is that of its mirror reflection in daylight. They and ε are means over polarisations. The film is free-standing and has that mean ε, and the sunlight is AM1.5G. The sphere is far smaller than the wavelength, and a value for a range is a mean over photon energy. The dip is the lowest clear local minimum from 390 to 750 nm, and its place is only rough.", "The lowest plasmon is taken as the first energy at which ε₁ rises through zero with an ε₂ under 2, or under 5 if that zero is sharp. The strongest peak of energy loss can lie far higher. Over 8 eV ε₁ often grazes zero, so the plasmon can be many eV wide, and another zero could have counted. Its energy hasn't been tested against measurement."], "values": {"unscreened_plasma_energy_of_free_electrons_eV": 2.25, "least_unscreened_plasma_energy_over_polarisations_eV": 1.92, "polarisation_of_plasmon_and_onset": "in the direction in which the crystal conducts best", "lowest_plasmon_eV": 16.73, "interband_onset_eV": null, "reflectance_percent": {"450 nm": 36, "550 nm": 33, "633 nm": 39, "650 nm": 41}, "permittivity_at_633_nm": {"ε1": 2.4, "ε2": 9.1}, "dip_in_reflectance": {"wavelength_nm": 520, "reflectance_percent": 31}, "interband_ε2": {"0.5 eV": 3.0, "0.75 eV": 9.3, "1 eV": 22, "1.25 eV": 22, "1.5 eV": 18, "2 eV": 8.7, "3 eV": 12, "5 eV": 9.2}, "colour_CIELAB": {"L*": 65, "a*": 7, "b*": -3, "C*": 8}, "sunlight_absorbed_by_an_opaque_piece_percent": 58, "daylight_through_a_10_nm_film_percent": 47, "width_of_hyperbolic_range_eV": 0.0, "absorption_of_a_small_sphere_in_water_um2_per_um3": {"400 to 700 nm": 14, "700 to 1350 nm": 5.6}, "mean_interband_ε2_from_800_to_2500_nm": 16}, "structure": {"cell": {"a": 6.746, "b": 3.899, "c": 7.113, "beta": 108.46}, "sites": [["Ca", "1a", 0, 0, 0], ["Ca", "1e", 0.5, 0.5, 0], ["Zr", "1f", 0, 0.5, 0.5], ["Ti", "1g", 0.5, 0, 0.5], ["As", "2m", 0.2493, 0, 0.7226], ["As", "2n", 0.2695, 0.5, 0.2831]], "relaxed_in": "r²SCAN", "starting_structure": "a calculated one from the Alexandria database"}, "ground_state": {"method": "r²SCAN", "program": "dft", "energy_above_hull_meV_per_atom": 13, "magnetic_order": "none"}, "notes_on_the_results": {"notes": ["The free electrons' plasma energy is 2.25 eV (2.4 at 3° from a, 2.4 along b and 1.9 nearly perpendicular to the ab plane). The plasmon is given for light polarised in the direction in which the crystal conducts best. That polarisation's ε₁ first rises through zero at 0.49 eV, but with an ε₂ of 7.9 that is too damped to count as a plasmon. The lowest zero that is sharp, or has little loss, is the plasmon at 16.73 eV.", "Up to 8 eV, the mean ε₂ of the transitions between bands has local peaks of 23 at 1.1 eV and 12 at 3.0 eV. For light polarised in the direction in which the crystal conducts best, the ε₂ of the transitions between bands is already over 1 at 0.3 eV, the lowest energy that is looked at, so no onset is given. A clear window, in which it stays under 1 just above the plasmon, is looked for only where the plasmon lies under 5 eV.", "At 633 nm, by axis, ε is −0.46 + 9.4i along a, 0.07 + 11i along b and 7.5 + 7.2i perpendicular to the ab plane. Depending on the polarisation, the reflectance runs from 31 to 43%, a contrast of 12 points.", "Between 0.5 and 5 eV, a small sphere of it in water absorbs with its most prominent peak at 2.00 eV, where its cross-section for each volume is 16 μm² per μm³ and ε is 0.40 + 8.9i for the polarisation that absorbs most. By 5 eV that cross-section has risen further, to 53. The sphere's plasmon needs ε₁ near −3.5 and a small ε₂.", "From 4.74 eV to 5.34 eV, ε₁ is negative for one polarisation and positive for another, and that is the widest of several such stretches. But to count as hyperbolic it has to be larger in size than ε₂ in both, and no such range is 0.05 eV wide. Within that stretch it comes nearest at 4.94 eV, where ε is −1.1 + 9.0i along b and 1.3 + 11i along c."]}, "run_times": {"this_property": ["r²SCAN single point with independent-particle optics (8 atoms, 336 k-points, 168-point k-mesh for the optics, 125 bands, k·p interpolation between the k-points): 1.8 min on 4 vCPUs (AMD EPYC)."]}}